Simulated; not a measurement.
{"formula": "Cs4Np3Si4O17", "space_group": "C2/m", "property": "refractive index and optical absorption", "method": {"name": "r²SCAN by independent particles, moved to HSE06's gap, without excitons, local fields, phonons or spin–orbit coupling", "program": "dft", "known_error": "We have no test on magnets, and in our tests on 54 other crystals with direct gaps over 1.2 eV, it missed the refractive index measured below the gap by 3% on average."}, "notes": ["Spin–orbit coupling, which is left out, splits a partly filled f shell, and may change the gap and this spectrum markedly.", "The onsets share the error of HSE06's gap. We have no test on such magnets, and in our tests on four magnetic dioxides of actinides HSE06 missed the measured gap by 0.3 eV on average.", "The remaining notes are on the crystal's structure and ground state.", "A partly filled 5f shell has several states in r²SCAN, and a calculation can end in one that is up to 0.1 eV per atom above the lowest, with another gap and another ranking of the magnetic orders.", "The ground state's moments on neptunium are the spins alone, without the orbital moments that spin–orbit coupling brings. The real moments on neptunium, and their order, may be quite different, or they may vanish.", "r²SCAN puts the filled 5f levels of neptunium too high and the empty ones too low, so the real gap may be much wider than r²SCAN's, as it was by 1.5 to 2 eV in our tests of three dioxides.", "r²SCAN can choose the wrong magnetic order, or give one to a crystal that really has none."], "caution": "Some of these results are doubtful; see the notes after them.", "values": {"refractive_index_at_long_wavelengths": 2.11, "electronic_permittivity": 4.67, "refractive_index_at_589_nm": 1.84, "refractive_index_at_589_nm_by_polarisation": {"at 39° from c": 1.78, "at 15° from b": 1.81, "at 26° from a": 1.93}, "birefringence_at_long_wavelengths": 0.976, "birefringence_at_589_nm": 0.148, "abbe_number": null, "onset_of_direct_absorption_at_1_per_μm_eV": 0.92, "onset_above_band_gap_eV": 0.0, "onset_of_direct_absorption_at_10_per_μm_eV": 0.92, "direct_absorption_at_589_nm_per_μm": 2.6, "efficiency_of_an_ideal_solar_cell_0.5_μm_thick_by_direct_absorption_percent": 15.5}, "structure": {"cell": {"a": 11.536, "b": 7.569, "c": 11.842, "beta": 106.7}, "sites": [["Cs", "4i", 0.3192, 0, 0.4816], ["Cs", "4i", 0.3511, 0, 0.0777], ["Np", "2a", 0, 0, 0], ["Np", "4i", 0.049, 0, 0.6854], ["Si", "8j", 0.1608, 0.2942, 0.2339], ["O", "2c", 0, 0, 0.5], ["O", "4i", 0.09, 0, 0.8778], ["O", "4i", 0.3868, 0, 0.7845], ["O", "8j", 0.0921, 0.2014, 0.3209], ["O", "8j", 0.1253, 0.2026, 0.1049], ["O", "8j", 0.1938, 0.2026, 0.7029]], "relaxed_in": "r²SCAN", "starting_structure": "a guess, made by putting other elements into another crystal's structure, and relaxing or resizing it with learned potentials"}, "ground_state": {"method": "r²SCAN", "program": "dft", "energy_above_hull_meV_per_atom": 14, "magnetic_order": "antiferromagnetic", "kind_of_order_is_decided_in_this_method": false}, "notes_on_the_results": {"notes": ["Every transition is moved up by 0.58 eV, which makes the least direct gap 0.92 eV, as in HSE06. That is also its band gap, to within 0.02 eV.", "The transition across r²SCAN's least direct gap is weak: its Kane energy 2|p|²/m is 0.10 eV, as a mean over polarisations. No transition at that point up to 3.0 eV higher has a mean Kane energy of 1 eV. But absorption is strong just above that gap, so the transition across the least direct gap doesn't describe the edge.", "Some polarisation reaches 1 per μm at 0.92 eV, but from 1.48 to 1.83 eV none does, and only at 2.90 eV do they all. The first polarisation lies nearly perpendicular to the ab plane and the last at 42° from b, 85° apart. In between, the strongest absorption falls back to 0.00 per μm, at 1.64 eV.", "Up to 8 eV, the mean ε₂, smoothed by 0.1 eV, has peaks of 7.2 at 1.0 eV, 0.36 at 2.8 eV and 2.1 at 6.5 eV.", "Light of 589 nm lies above the direct gap, so the index there is the real part of a complex one, which we haven't tested and which can change fast with the wavelength. The mean index rises by 0.0444 from 656 to 486 nm, for an Abbe number of 18.9, which doesn't count, since the crystal absorbs at or near those wavelengths.", "The mean indices, the absorption, its onsets and the efficiency are from n and k averaged over the three principal polarisations, whose permittivities are the eigenvalues of the complex tensor. The electronic permittivity is the mean of those eigenvalues in the static limit, and so needn't be the mean index squared. At 589 nm the three polarisations have indices of 1.81, 1.84 and 1.89, and coefficients 4πk/λ of 0.14, 0.61 and 7.1 per μm. The principal polarisations aren't all linear here, so their indices differ from those of linear ones, which give the birefringence. The onsets that are given for single polarisations are for linear ones, which needn't be these. Where the polarisations differ much, a real film or powder can be far from their mean, depending on its grains' size and orientation.", "Sunlight (AM1.5G) offers 52.1 mA/cm² above the band gap of 0.91 eV, of which a film 500 nm thick on a mirror, with no reflection at its front, absorbs 27.6. With only the radiative loss of a perfect absorber with that gap, a film's efficiency would be 15.5%. That is as uncertain as the absorption near the edge.", "At photon energies where a polarisation has a negative ε₁ and an ε₂ under 0.05, it reflects light and hardly absorbs it, so its k counts as zero in the absorption, the onsets and the efficiency. That holds for a uniform film, and for these smeared lines, which have no far tails. Lines with tails could absorb much of that light, and so could a film of very fine grains, unless all three ε₁ are negative. Counting that k would raise the efficiency from 15.5 to 18.8%. Part of the solar current comes from photon energies at which a polarisation has a negative ε₁, and a flat face would reflect over 90% of its light. Leaving those k out would lower the efficiency from 15.5 to 13.0%.", "The shift exceeds the gap that it corrects, so the strength of the absorption near the edge is uncertain. Where that absorption is strong, the index is uncertain too, even at long wavelengths. In a magnet one shift for all transitions is crude, and those within an ion's own shell, which colour many such crystals, are missing. Its magnetic order, with its orbitals, has less symmetry than the given structure, and so adds to any difference between polarisations. Domains, or warmth, would average that part out. With Np, spin–orbit coupling could lower the edge by anything from almost nothing to about 1.2 eV, and no value from this spectrum is corrected for that. If p, d or f levels of Np form a band edge, spin–orbit coupling mixes them, which can brighten a weak or forbidden transition, though not one that parity forbids, and can shrink the spread between polarisations. r²SCAN misplaces the f levels of Np, so the transitions from or to them are unreliable.", "The remaining notes are on the crystal's structure and ground state.", "In its magnetic order, a distortion strains the crystal by up to 0.3% and shifts atoms by up to 0.04 Å, which is averaged out in the structure that is given.", "The ground state's band edges weren't searched for again with spin–orbit coupling, so its gap with that may be too wide."]}, "run_times": {"this_property": ["HSE06 single point with band energies, with its SCF unconverged (56 atoms, 6 k-points, bands at 8 k-points, spin-polarised): 5.0 min on 32 vCPUs (AMD EPYC).", "HSE06 single point with band energies, 2 runs (56 atoms, 6 k-points, bands at 8 k-points, spin-polarised): 49 to 50 min each on 32 vCPUs.", "PBEsol+U single point, 2 runs (56 atoms, 4 k-points, spin-polarised): 19 s to 5.6 min each on 16 vCPUs (AMD EPYC).", "PBEsol+U search for the lowest filling of the orbitals (56 atoms, 4 k-points, spin-polarised, light settings): 8.3 min on 16 vCPUs (Intel Xeon).", "r²SCAN single point with independent-particle optics, with its SCF unconverged, 2 runs (56 atoms, 50 k-points, spin-polarised): 12 min (1 k-point for the optics, 138 empty bands) and 18 min (268 empty bands) on 16 vCPUs.", "r²SCAN single point with independent-particle optics, 2 runs (56 atoms, 50 k-points, spin-polarised): 18 min (1 k-point for the optics, 138 empty bands) and 2.3 h (268 empty bands, k·p interpolation between the k-points) on 32 vCPUs (Intel Xeon).", "Together these used 151 vCPU-hours."]}}